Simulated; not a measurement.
{"formula": "RbTi2(PO4)3", "space_group": "R-3c", "property": "the elastic constants, and the bulk, shear and Young's moduli, in HSE06+D3", "method": {"name": "small strains in HSE06, starting from the crystal as relaxed in HSE06+D3", "program": "dft", "run_in": "HSE06+D3", "as_run": ["The DFT code strained the relaxed crystal in HSE06+D3. Its stresses are corrected for a coarse k-mesh by runs of r²SCAN+rVV10."], "by_quantity": ["bulk modulus: HSE06+D3, Hill's mean"], "in_general": "The crystal is relaxed in HSE06, with D3 dispersion if its ground state is in HSE06+D3 or has layers, chains or molecules, and strained slightly along each independent direction, in its magnetic order. Each cell's atoms are relaxed on a coarse k-mesh, and r²SCAN's change of stress on a fine one corrects for that, except in magnetic, correlated or nearly gapless insulators. The moduli are Hill's means at 0 K. The DFT code relaxes the crystal and each strained cell's atoms, and gives the stresses. Our own scripts combine them and fit the constants."}, "notes": ["The DFT code strained the relaxed crystal in HSE06+D3. Its stresses are corrected for a coarse k-mesh by runs of r²SCAN+rVV10."], "structure": {"cell": {"a": 8.267, "c": 23.51}, "sites": [["Rb", "6b", 0, 0, 0], ["Ti", "12c", 0, 0, 0.1512], ["P", "18e", 0.2793, 0, 0.25], ["O", "36f", 0.0314, 0.2005, 0.8979], ["O", "36f", 0.0669, 0.2125, 0.1994]], "relaxed_in": "HSE06+D3", "starting_structure": "a measured one from the Crystallography Open Database"}, "values": {"bulk_modulus_in_HSE06+D3_in_GPa": 134, "shear_modulus_in_HSE06+D3_in_GPa": 64, "Young's_modulus_in_HSE06+D3_in_GPa": 167}, "notes_on_the_results": {"notes": ["Elastic constants in GPa (atoms relaxed under strains of about 1%, x along a and y in the plane of a and b): C₁₁ = 186, C₁₂ = 77.5, C₁₃ = 117, C₃₃ = 253, C₄₄ = 91.2, C₁₄ = −13.5.", "A polycrystal, by Hill's mean: bulk modulus 134 GPa, shear modulus 64.5 GPa, Young's modulus 167 GPa, Poisson's ratio 0.29.", "Held at HSE06+D3's lattice and not its own, and with its atoms relaxed, r²SCAN+rVV10 gives a bulk modulus of 133 GPa and a shear modulus of 60.7 GPa."]}, "run_times": {"this_calculation": ["r²SCAN+rVV10 relaxation in a fixed cell for the elastic constants, 5 runs (36 atoms, 50 k-points): from 25 s to 44 s (both of those: 7 steps) on 16 vCPUs, summing to 3.0 min.", "HSE06+D3 relaxation in a fixed cell for the elastic constants, 4 runs (36 atoms, 2×2×2 k-mesh): from 19 s (4 steps) to 26 s (5 steps) on 16 vCPUs (AMD EPYC), summing to 87 s.", "r²SCAN+rVV10 single point for the elastic constants, 4 runs (36 atoms, 2×2×2 k-mesh): 11 to 12 s each on 4 vCPUs (AMD EPYC), summing to 45 s.", "r²SCAN+rVV10 single point for the elastic constants, 4 runs (36 atoms, 50 k-points): 7 to 8 s each on 16 vCPUs (AMD EPYC), summing to 31 s.", "Together these used 82 vCPU-minutes."]}}